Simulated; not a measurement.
{"formula": "Ag3ZnAl6", "space_group": "P-3m1", "property": "relaxed structure and formation energy", "method": {"name": "r²SCAN", "program": "dft", "known_error": "On alloys and other crystals with few anions or none in our tests, it missed measured formation enthalpies by 0.05 eV per atom and volumes by 1.5% on average. Its competing phases and elements may have used any of our builds. Put on one zero, their energies agreed within 0.13 meV per atom in nine of ten, but about one magnetic run in fifty ended in another state."}, "notes": ["A learned potential took the relaxation's first steps, and DFT finished it. No distortion of lower symmetry was looked for, except any that an order of spins or orbitals brings, so the crystal may be unstable against one.", "The hull is built from a list of measured and predicted phases of these elements, in the same method. Most of those were relaxed by a learned potential and then loosely by DFT, which in a few left the potential's cell as it was.", "In our tests the cohesive energies of 22 transition metals missed by 0.4 eV per atom on average, and a compound carries its elements' errors in proportion.", "The states at the Fermi level are averaged over about 0.1 eV.", "A label such as Ag1 counts that element's sites, in the structure's order.", "The formation energy is relative to fcc Ag, hcp Zn and fcc Al.", "Our list of phases has no other structure of this formula, so none was compared."], "structure": {"cell": {"a": 2.904, "c": 22.18}, "sites": [["Ag", "1a", 0, 0, 0], ["Ag", "2c", 0, 0, 0.3008], ["Zn", "1b", 0, 0, 0.5], ["Al", "2d", "1/3", "2/3", 0.1], ["Al", "2d", "1/3", "2/3", 0.4024], ["Al", "2d", "1/3", "2/3", 0.7996]], "relaxed_in": "r²SCAN", "before_relaxation": {"source": "a calculated one from the Alexandria database", "space_group": "P-3m1", "cell": {"a": 2.936, "c": 22.432}, "sites": [["Ag", "1a", 0, 0, 0], ["Ag", "2c", 0, 0, 0.2997], ["Zn", "1b", 0, 0, 0.5], ["Al", "2d", "1/3", "2/3", 0.0996], ["Al", "2d", "1/3", "2/3", 0.4016], ["Al", "2d", "1/3", "2/3", 0.8002]]}}, "values": {"formation_energy_eV_per_atom": 0.01, "energy_above_hull_meV_per_atom": 39, "cohesive_energy_eV_per_atom": 3.15, "band_gap_eV": 0.0, "states_at_fermi_level_per_eV_per_atom": 0.27, "unenhanced_sommerfeld_coefficient_mJ_per_K2_per_mol_of_atoms": 0.63, "density_g_per_cm3": 5.65, "volume_Å3_per_atom": 16.2, "magnetic_order": "none", "dimensions_of_bonding": 3, "is_polar": false, "nearest_neighbours_Å": {"Zn–Al": 2.74, "Ag–Al": 2.78}, "neighbours": {"Ag1": "6 Al at 2.78 Å and 6 Ag at 2.90 Å [cuboctahedron]", "Ag2": "6 Al (3 at 2.79 and 3 at 2.81 Å) and 6 Ag at 2.90 Å [cuboctahedron]", "Zn": "6 Al at 2.74 Å and 6 Zn at 2.90 Å [cuboctahedron]", "Al1": "3 Ag at 2.78 Å and 9 Al (3 at 2.79 and 6 at 2.90 Å) [cuboctahedron]", "Al2": "3 Zn at 2.74 Å, 3 Ag at 2.81 Å and 6 Al at 2.90 Å [anticuboctahedron]", "Al3": "3 Ag at 2.79 Å and 9 Al (3 at 2.79 and 6 at 2.90 Å) [cuboctahedron]"}, "lowest_mixture_of_other_formulas": [{"formula": "AgAl", "space_group": "Pmmn", "share_of_atoms": 0.5, "formation_energy_eV_per_atom": -0.043, "structure_is_from": "Alexandria"}, {"formula": "Al", "share_of_atoms": 0.35}, {"formula": "AgZn2", "space_group": "Fd-3m", "share_of_atoms": 0.15, "formation_energy_eV_per_atom": -0.048, "structure_is_by_analogy": true}], "energy_above_that_mixture_meV_per_atom": 39}, "notes_on_the_results": {"notes": ["No lower state came from starting with parallel spins."]}, "run_times": {"relaxation_and_ground_state": ["The learned potential PET-MAD, first guess at the structure, which DFT may not use (10 atoms): 12 s on 4 vCPUs (AMD EPYC).", "r²SCAN single point, 5 runs (10 atoms): from 7 s (288 k-points, light settings) to 15 s (867 k-points) on 4 vCPUs (AMD EPYC), summing to 55 s.", "r²SCAN relaxation, 2 runs (10 atoms, 7 steps): 11 s (338 k-points) and 14 s (867 k-points) on 16 vCPUs (AMD EPYC).", "r²SCAN single point with band energies (10 atoms, 392 k-points, bands at 172 k-points): 8 s on 16 vCPUs (AMD EPYC).", "Together these used 13 vCPU-minutes."]}}